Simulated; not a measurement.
{"series": "S at the asymmetric 52.2° boundary (3 -4 0)/(2 -11 10) (Σ75) of Mo (bcc)", "what_changes": "the coverage", "about": "These values are gathered from the members' own records, and the series may have further members that aren't given here. A pair of members is compared in the methods that have both. The methods disagree on it if two put it in opposite orders, each by more than any stated margin, and it's otherwise too close to tell if one is within that margin. Signs are counted likewise. A percentage is null where the mean size is within the margin. Agreement between methods doesn't show that they're right.", "quantities": [{"quantity": "the added specific resistance at 300 K, in fΩ m²", "methods_and_checks": ["Plane-wave DFT, of one flat boundary in a small repeat, which r²SCAN relaxed from learned potentials' proposals. Clean, it has about 0.94 fΩ m² in r²SCAN. A resistance is from the Landauer transmission, and leaves out the perfect crystals' ballistic one. We found no usable measurement of what a known amount of an impurity adds to a boundary's resistance. On elemental metals' clean boundaries this method missed its lab check, as in earlier studies, since real polycrystals resisted up to several times as much. These energies haven't been compared with measurements."], "members": [{"member": "1.34 per nm²", "r²SCAN": 0.06, "PBEsol": 0.053, "LAK": 0.069}, {"member": "2.69 per nm²", "r²SCAN": 0.145, "PBEsol": 0.125, "LAK": 0.166}, {"member": "5.37 per nm²", "note": "The host has changed its form, which the added resistance includes. With the guests taken out again, r²SCAN relaxes it to 0.58 eV a repeat above the clean form, where it has 0.954 fΩ m² against the clean form's 0.945. Fewer than two of the independent searches ended on a form that r²SCAN puts within 0.03 J/m² of this one, so a lower one may well exist.", "r²SCAN": 0.272, "PBEsol": 0.239, "LAK": 0.308}], "agreement": {"margin": 0.01, "all methods": {"on_each_member's_sign": {"agree": 3, "disagree": 0}, "on_each_pair's_order": {"agree": 3, "disagree": 0}}, "PBEsol against r²SCAN": {"on_each_member's_sign": {"agree": 3, "disagree": 0}, "on_each_pair's_order": {"agree": 3, "disagree": 0}, "mean_difference": -0.02, "mean_absolute_difference_as_percent_of_the_mean_size": 12.6, "mean_absolute_difference_in_changes_between_members_as_percent_of_their_mean_size": 12.3}, "LAK against r²SCAN": {"on_each_member's_sign": {"agree": 3, "disagree": 0}, "on_each_pair's_order": {"agree": 3, "disagree": 0}, "mean_difference": 0.022, "mean_absolute_difference_as_percent_of_the_mean_size": 13.8, "mean_absolute_difference_in_changes_between_members_as_percent_of_their_mean_size": 12.7}}}, {"quantity": "the segregation energy from the bulk, in eV for each guest, which favours the boundary if negative", "methods_and_checks": ["Plane-wave DFT, of one flat boundary in a small repeat, which r²SCAN relaxed from learned potentials' proposals. Clean, it has about 0.94 fΩ m² in r²SCAN. A resistance is from the Landauer transmission, and leaves out the perfect crystals' ballistic one. We found no usable measurement of what a known amount of an impurity adds to a boundary's resistance. On elemental metals' clean boundaries this method missed its lab check, as in earlier studies, since real polycrystals resisted up to several times as much. These energies haven't been compared with measurements."], "members": [{"member": "1.34 per nm²", "r²SCAN": -3.03, "PBEsol": -2.75, "RPBE": -2.68}, {"member": "2.69 per nm²", "r²SCAN": -2.98, "PBEsol": -2.69, "RPBE": -2.63}, {"member": "5.37 per nm²", "note": "The host has changed its form, which the added resistance includes. With the guests taken out again, r²SCAN relaxes it to 0.58 eV a repeat above the clean form, where it has 0.954 fΩ m² against the clean form's 0.945. Fewer than two of the independent searches ended on a form that r²SCAN puts within 0.03 J/m² of this one, so a lower one may well exist.", "r²SCAN": -2.73, "PBEsol": -2.35, "RPBE": -2.39}], "agreement": {"margin": 0.1, "all methods": {"on_each_member's_sign": {"agree": 3, "disagree": 0}, "on_each_pair's_order": {"agree": 2, "disagree": 0, "too_close_to_tell": 1}}, "PBEsol against r²SCAN": {"on_each_member's_sign": {"agree": 3, "disagree": 0}, "on_each_pair's_order": {"agree": 2, "disagree": 0, "too_close_to_tell": 1}, "mean_difference": 0.317, "mean_absolute_difference_as_percent_of_the_mean_size": 10.9, "mean_absolute_difference_in_changes_between_members_as_percent_of_their_mean_size": 33.3}, "RPBE against r²SCAN": {"on_each_member's_sign": {"agree": 3, "disagree": 0}, "on_each_pair's_order": {"agree": 2, "disagree": 0, "too_close_to_tell": 1}, "mean_difference": 0.347, "mean_absolute_difference_as_percent_of_the_mean_size": 11.9, "mean_absolute_difference_in_changes_between_members_as_percent_of_their_mean_size": 3.3}}}]}